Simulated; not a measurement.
{"formula": "Cs2LiGdI6", "space_group": "Fm-3m", "property": "relaxed structure and formation energy", "method": {"name": "r²SCAN+rVV10", "program": "our DFT code"}, "notes": ["A learned potential took the relaxation's first steps, and DFT finished it. No distortion of lower symmetry was looked for, except any that an order of spins or orbitals brings, so the crystal may be unstable against one.", "The values with spin–orbit coupling rest on a further run, with no atom moved and the spins started along c. All the others leave it out. In our tests on six compounds, our DFT code and VASP differed by 0.01 eV per atom on average in the coupling's effect on the formation energy.", "The hull is built from a list of measured and predicted phases of these elements, in the same method. Most of those were relaxed by a learned potential and then loosely by DFT, which in a few left the potential's cell as it was.", "Our list of phases has no other structure of this formula, so none was compared.", "The gap of a halide in r²SCAN+rVV10 is typically 25 to 35% too narrow, by our tests.", "With spin–orbit coupling a gap in r²SCAN+rVV10 is usually too narrow, so it needn't be nearer the real one than the gap without.", "r²SCAN+rVV10 can choose the wrong magnetic order, or give one to a crystal that really has none."], "caution": "Some of these results are doubtful; see the notes after them.", "values": {"formation_energy_eV_per_atom": -1.661, "energy_above_hull_meV_per_atom": 1, "cohesive_energy_eV_per_atom": 3.28, "band_gap_eV": 2.53, "gap_is_direct": true, "least_direct_gap_eV": 2.53, "density_g_per_cm3": 4.69, "volume_Å3_per_atom": 42.14, "magnetic_order": "ferromagnetic", "kind_of_order_is_decided_in_this_method": false, "net_moment_μB_per_formula_unit": 7.0, "formation_energy_with_spin_orbit_eV_per_atom": -1.645, "band_gap_with_spin_orbit_eV": 2.17, "dimensions_of_bonding": 3, "is_polar": false, "nearest_neighbours_Å": {"Li–I": 2.93, "Gd–I": 3.02, "Cs–I": 4.21}, "neighbours": {"Cs": "12 I at 4.21 Å [CsI₁₂ cuboctahedron]", "Li": "6 I at 2.93 Å [LiI₆ octahedron]", "Gd": "6 I at 3.02 Å [GdI₆ octahedron]", "I": "1 Li at 2.93 Å, 1 Gd at 3.02 Å and 4 Cs at 4.21 Å"}, "lowest_mixture_of_other_formulas": [{"formula": "Cs3GdI6", "space_group": "P4_2/m", "share_of_atoms": 0.667, "formation_energy_eV_per_atom": -1.764, "structure_is_by_analogy": true}, {"formula": "LiI", "space_group": "Fm-3m", "share_of_atoms": 0.2, "formation_energy_eV_per_atom": -1.365, "structure_is_from": "the Materials Project"}, {"formula": "GdI3", "space_group": "R-3", "share_of_atoms": 0.133, "formation_energy_eV_per_atom": -1.594, "structure_is_by_analogy": true}], "energy_above_that_mixture_meV_per_atom": 1}, "structure": {"cell": {"a": 11.901}, "sites": [["Cs", "8c", 0.25, 0.25, 0.25], ["Li", "4a", 0, 0, 0], ["Gd", "4b", 0.5, 0.5, 0.5], ["I", "24e", 0.2463, 0, 0]], "relaxed_in": "r²SCAN+rVV10", "before_relaxation": {"source": "a calculated one from the Open Quantum Materials Database", "space_group": "Fm-3m", "cell": {"a": 12.092}, "sites": [["Cs", "8c", 0.25, 0.25, 0.25], ["Li", "4a", 0, 0, 0], ["Gd", "4b", 0.5, 0.5, 0.5], ["I", "24e", 0.2481, 0, 0]]}}, "notes_on_the_results": {"notes": ["Another state ties with parallel spins, which are shown by convention.", "Through its 6 I, Li shares corners with 6 Gd. Through its 6 I, Gd shares corners with 6 Li. That count leaves out Cs.", "The formation energy is relative to bcc Cs, bcc Li, ferromagnetic hcp Gd and solid I₂.", "The relaxed crystal is itself among the listed phases, one built by analogy with a form of Cs₂LiYI₆.", "The magnetic order is undecided, since the lowest states are too close to rank with confidence. The spins lie 8.4 Å or more apart and hardly couple, so they would be paramagnetic at all but the lowest temperatures.", "The band gap is direct, at Γ. Both edges of the gap belong to the minority spin."], "on_the_method": {"known_error": "On compounds with a large volume per atom in our tests, it missed measured formation enthalpies by 0.06 eV per atom and volumes by 1.7% on average. Its competing phases and elements may have used any of our builds. Put on one zero, their energies agreed within 0.13 meV per atom in nine of ten, but about one magnetic run in fifty ended in another state."}}, "run_times": {"relaxation_and_ground_state": ["The learned potential PET-OMat, first guess at the structure, which DFT may not use (10 atoms): 14 s on 4 vCPUs (Intel Xeon).", "Our DFT code, r²SCAN+rVV10 single point, 5 runs (spin-polarised): from 18 s (10 atoms, 3×3×3 k-mesh) to 45 s (20 atoms, 16 k-points, light settings) on 4 vCPUs (Intel Xeon), summing to 2.4 min.", "Our DFT code, r²SCAN+rVV10 relaxation (10 atoms, 3×3×3 k-mesh, spin-polarised, 5 steps): 26 s on 4 vCPUs (Intel Xeon).", "Our DFT code, r²SCAN+rVV10 relaxation, 3 runs (spin-polarised, 2 steps): from 11 s (10 atoms, 5×5×5 k-mesh) to 46 s (20 atoms, 64 k-points) on 16 vCPUs, summing to 70 s.", "Our DFT code, r²SCAN+rVV10 single point with band energies (10 atoms, 128 k-points, bands at 22 k-points, spin-polarised): 12 s on 16 vCPUs (Intel Xeon).", "Our DFT code, r²SCAN+rVV10 single point with band energies, 2 runs (10 atoms, spin-polarised): 22 s (16 k-points, bands at 7 k-points) and 32 s (128 k-points, bands at 2 k-points) on 4 vCPUs (Intel Xeon).", "Our DFT code, r²SCAN+rVV10+SOC single point with band energies, 2 runs (10 atoms, 16 k-points): 10 s (bands at 7 k-points) and 23 s (with a search for the band edges over many further k-points) on 16 vCPUs.", "Together these used 47 vCPU-minutes."]}}